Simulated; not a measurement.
{"formula": "Sc6Ir7Ga16", "space_group": "Fm-3m", "property": "Bader charges", "method": {"name": "r²SCAN, with Bader's analysis of the density", "program": "our DFT code", "known_error": "In our tests on over 100 crystals, our DFT code's and VASP's mean charges of an element differed by 0.01 e in the median, and by about 0.3 e at most, in perchlorates, where our DFT code's match a calculation with all the electrons."}, "notes": ["Sites are numbered by element in the order of the structure's list, and are given only where an element's atoms differ by 0.05 e or more.", "A Bader charge is not an oxidation state: in a salt it's usually smaller, and in an alloy it also counts how the atoms share the space.", "Our own script averages the atoms' charges, and gives any maximum of the density on a bond between two like atoms of a non-metal or metalloid to those atoms.", "Electrons between the atoms, as in an electride, count as an atom's unless the density has a maximum there.", "The values leave out spin–orbit coupling."], "values": {"mean_charges_e": {"Sc": 1.52, "Ir": -1.66, "Ga": 0.16}, "charges_of_unlike_sites_e": {"Ir1": -1.54, "Ir2": -1.68, "Ga1": 0.32, "Ga2": 0.0}, "mean_basin_volumes_Å3": {"Sc": 11.8, "Ir": 22.7, "Ga": 15.1}}, "structure": {"cell": {"a": 12.351}, "sites": [["Sc", "24e", 0.2792, 0, 0], ["Ir", "4a", 0, 0, 0], ["Ir", "24d", 0, 0.25, 0.25], ["Ga", "32f", 0.1244, 0.1244, 0.1244], ["Ga", "32f", 0.3464, 0.3464, 0.3464]], "relaxed_in": "r²SCAN", "starting_structure": "a calculated one from the Materials Project"}, "ground_state": {"method": "r²SCAN", "program": "our DFT code", "energy_above_hull_meV_per_atom": 58, "magnetic_order": "none"}, "notes_on_the_results": {"notes": ["The remaining notes are on the crystal's structure and ground state.", "Spin–orbit coupling takes the ground state's density of states at the Fermi level from 0.52 to 0.38 per eV per atom."]}, "run_times": {"this_property": ["Our DFT code, r²SCAN single point with Bader charges (29 atoms, 6×6×6 k-mesh): 36 s on 16 vCPUs (AMD EPYC)."]}}